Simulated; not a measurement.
{"formula": "LaMg4Ni2", "space_group": "P4_2/mnm", "property": "optical response and colour of a metal", "method": {"name": "r²SCAN", "program": "dft", "known_error": "In our tests on 21 metals, its reflectance near 633 nm missed the measured one by 4 percentage points in the median, but by 19 to 28 in copper, TiN and AuAl₂, and in an earlier test by 38 in VN."}, "notes": ["The spectrum is that of independent particles, without local fields or spin–orbit coupling. The free electrons' damping isn't calculated, but taken as 0.1 eV. The transitions between bands are smeared by 0.1 eV, and their lifetimes, which would smooth peaks and dips, are left out.", "A reflectance is a flat surface's at normal incidence, and the colour is that of its mirror reflection in daylight. They and ε are means over polarisations. The film is free-standing and has that mean ε, and the sunlight is AM1.5G. The sphere is far smaller than the wavelength, and a value for a range is a mean over photon energy. The dip is the lowest clear local minimum from 390 to 750 nm, and its place is only rough.", "r²SCAN misplaces the f levels of La, so the transitions from or to them are unreliable.", "The lowest plasmon is taken as the first energy at which ε₁ rises through zero with an ε₂ under 2, or under 5 if that zero is sharp. The strongest peak of energy loss can lie far higher. Over 8 eV ε₁ often grazes zero, so the plasmon can be many eV wide, and another zero could have counted. Its energy hasn't been tested against measurement."], "structure": {"cell": {"a": 8.773, "c": 3.641}, "sites": [["La", "2a", 0, 0, 0], ["Mg", "8i", 0.1658, 0.6008, 0], ["Ni", "4f", 0.3242, 0.3242, 0]], "relaxed_in": "r²SCAN", "starting_structure": "a calculated one from the Alexandria database"}, "values": {"unscreened_plasma_energy_of_free_electrons_eV": 3.42, "least_unscreened_plasma_energy_over_polarisations_eV": 3.08, "polarisation_of_plasmon_and_onset": "along c", "lowest_plasmon_eV": 11.53, "interband_onset_eV": null, "reflectance_percent": {"450 nm": 66, "550 nm": 61, "633 nm": 63, "650 nm": 65}, "permittivity_at_633_nm": {"ε1": -9.5, "ε2": 16}, "dip_in_reflectance": {"wavelength_nm": 600, "reflectance_percent": 61}, "interband_ε2": {"0.5 eV": 110, "0.75 eV": 68, "1 eV": 49, "1.25 eV": 32, "1.5 eV": 24, "2 eV": 16, "3 eV": 8.8, "5 eV": 3.3}, "plasmonic_quality_−ε1/ε2_at_633_nm": 0.59, "colour_CIELAB": {"L*": 83, "a*": 2, "b*": -3, "C*": 4}, "sunlight_absorbed_by_an_opaque_piece_percent": 31, "daylight_through_a_10_nm_film_percent": 24, "width_of_hyperbolic_range_eV": 0.0, "absorption_of_a_small_sphere_in_water_um2_per_um3": {"400 to 700 nm": 17, "700 to 1350 nm": 4.2}, "mean_interband_ε2_from_800_to_2500_nm": 51}, "ground_state": {"method": "r²SCAN", "program": "dft", "energy_above_hull_meV_per_atom": 46, "magnetic_order": "none"}, "notes_on_the_results": {"notes": ["The free electrons' plasma energy is 3.42 eV (3.1 across c and 4.0 along c). The plasmon is given for light polarised along c, where the crystal conducts best. With the transitions between bands, the lowest plasmon lies at 11.53 eV, where that polarisation's ε₁ rises through zero and ε₂, with the free electrons' part, is 0.52.", "For light polarised along c, the ε₂ of the transitions between bands is already over 1 at 0.3 eV, the lowest energy that is looked at, so no onset is given. A clear window, in which it stays under 1 just above the plasmon, is looked for only where the plasmon lies under 5 eV.", "At 633 nm, by axis, ε is −7.0 + 15i across c and −14 + 19i along c. Depending on the polarisation, it reflects 60% across c and 70% along c, a contrast of 10 points.", "The absorption of a small sphere of it in water has no strong, clear peak between 0.5 and 5 eV, but rises to 156 μm² per μm³ by 5 eV. The sphere's plasmon needs ε₁ near −3.5 and a small ε₂."]}, "run_times": {"this_property": ["r²SCAN single point with independent-particle optics (14 atoms, 216 k-points, 215 bands, k·p interpolation between the k-points): 3.5 min on 4 vCPUs (AMD EPYC)."]}}